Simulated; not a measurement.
{"series": "A metal's adatom takes a ligand from the terrace and desorbs (the metal and its face: W on W(110); the element that it takes: O; its other ligands, which are O atoms: 0; the atoms of that element on the cell's terrace: 1)", "what_changes": "the atoms of that element that it already has", "about": "These values are gathered from the members' own records, and the series may have further members that aren't given here. A pair of members is compared in the methods that have both. The methods disagree on it if two put it in opposite orders, each by more than any stated margin, and it's otherwise too close to tell if one is within that margin. Signs are counted likewise. A percentage is null where the mean size is within the margin. Agreement between methods doesn't show that they're right.", "quantities": [{"quantity": "the barrier to the ligand's uptake, from the lowest earlier minimum, in eV", "methods_and_checks": ["Plane-wave PAW DFT on slabs in the DFT code, with no zero-point terms. A learned potential proposed the structures, r²SCAN+rVV10 converged them, and any other method is a single point on those. This sort of step hasn't been checked against measurements. In a related check of 14 measured bonds of H, O, Cl and I atoms to metals, r²SCAN+rVV10 overbound by a mean 12% (28% in the four with a halogen), where RPBE erred by 5%. RPBE has no dispersion term, so can put a state that dispersion binds, as it does a large adsorbed molecule, far too high. The methods' agreement is therefore also counted without it. Each member's path starts from just one arrangement. So a difference of several tenths of an eV, or as much as a barrier itself, may only reflect the side from which the ligand comes, or a missed path."], "members": [{"member": "0", "note": "Its own record lists a doubt. The barrier's saddle is that of the approach across the terrace, with the new bond's atoms still 3.2 Å apart. Its path ends 0.18 eV above the lowest adsorbed product found.", "r²SCAN+rVV10": 0.95, "rev-vdW-DF2": 0.91, "RPBE": 0.91}, {"member": "1", "note": "Its own record lists a doubt. It counts from a form of the surface 0.28 eV below the prepared one. Its path ends 0.61 eV above the lowest adsorbed product found.", "r²SCAN+rVV10": 0.7, "rev-vdW-DF2": 0.74, "RPBE": 0.88}, {"member": "2", "note": "Its own record lists a doubt. It counts from a form of the surface 0.32 eV below the prepared one. The barrier counts from before a move of 5.3 Å to the path's start, whose own saddle wasn't located. ", "r²SCAN+rVV10": 1.47, "rev-vdW-DF2": 1.44, "RPBE": 1.58}], "agreement": {"margin": 0.03, "all methods but RPBE": {"on_each_member's_sign": {"agree": 3, "disagree": 0}, "on_each_pair's_order": {"agree": 3, "disagree": 0}}, "all methods": {"on_each_member's_sign": {"agree": 3, "disagree": 0}, "on_each_pair's_order": {"agree": 2, "disagree": 0, "too_close_to_tell": 1}}, "rev-vdW-DF2 against r²SCAN+rVV10": {"on_each_member's_sign": {"agree": 3, "disagree": 0}, "on_each_pair's_order": {"agree": 3, "disagree": 0}, "mean_difference": -0.01, "mean_absolute_difference_as_percent_of_the_mean_size": 3.5, "mean_absolute_difference_in_changes_between_members_as_percent_of_their_mean_size": 10.4}, "RPBE against r²SCAN+rVV10": {"on_each_member's_sign": {"agree": 3, "disagree": 0}, "on_each_pair's_order": {"agree": 2, "disagree": 0, "too_close_to_tell": 1}, "mean_difference": 0.0833, "mean_absolute_difference_as_percent_of_the_mean_size": 10.6, "mean_absolute_difference_in_changes_between_members_as_percent_of_their_mean_size": 28.6}}}, {"quantity": "the reaction energy of the ligand's uptake, to the lowest adsorbed product found, in eV", "methods_and_checks": ["Plane-wave PAW DFT on slabs in the DFT code, with no zero-point terms. A learned potential proposed the structures, r²SCAN+rVV10 converged them, and any other method is a single point on those. This sort of step hasn't been checked against measurements. In a related check of 14 measured bonds of H, O, Cl and I atoms to metals, r²SCAN+rVV10 overbound by a mean 12% (28% in the four with a halogen), where RPBE erred by 5%. RPBE has no dispersion term, so can put a state that dispersion binds, as it does a large adsorbed molecule, far too high. The methods' agreement is therefore also counted without it."], "members": [{"member": "0", "note": "Its own record lists a doubt.", "r²SCAN+rVV10": 0.63, "rev-vdW-DF2": 0.5, "RPBE": 0.36}, {"member": "1", "note": "Its own record lists a doubt. It counts from a form of the surface 0.28 eV below the prepared one.", "r²SCAN+rVV10": -0.16, "rev-vdW-DF2": -0.18, "RPBE": -0.31}, {"member": "2", "note": "Its own record lists a doubt. It counts from a form of the surface 0.32 eV below the prepared one.", "r²SCAN+rVV10": 1.13, "rev-vdW-DF2": 1.05, "RPBE": 0.82}], "agreement": {"margin": 0.03, "all methods but RPBE": {"on_each_member's_sign": {"agree": 3, "disagree": 0}, "on_each_pair's_order": {"agree": 3, "disagree": 0}}, "all methods": {"on_each_member's_sign": {"agree": 3, "disagree": 0}, "on_each_pair's_order": {"agree": 3, "disagree": 0}}, "rev-vdW-DF2 against r²SCAN+rVV10": {"on_each_member's_sign": {"agree": 3, "disagree": 0}, "on_each_pair's_order": {"agree": 3, "disagree": 0}, "mean_difference": -0.0767, "mean_absolute_difference_as_percent_of_the_mean_size": 12.0, "mean_absolute_difference_in_changes_between_members_as_percent_of_their_mean_size": 8.5}, "RPBE against r²SCAN+rVV10": {"on_each_member's_sign": {"agree": 3, "disagree": 0}, "on_each_pair's_order": {"agree": 3, "disagree": 0}, "mean_difference": -0.243, "mean_absolute_difference_as_percent_of_the_mean_size": 38.0, "mean_absolute_difference_in_changes_between_members_as_percent_of_their_mean_size": 12.4}}}, {"quantity": "the desorption energy of the lowest adsorbed product found, in eV", "methods_and_checks": ["Plane-wave PAW DFT on slabs in the DFT code, with no zero-point terms. A learned potential proposed the structures, r²SCAN+rVV10 converged them, and any other method is a single point on those. This sort of step hasn't been checked against measurements. In a related check of 14 measured bonds of H, O, Cl and I atoms to metals, r²SCAN+rVV10 overbound by a mean 12% (28% in the four with a halogen), where RPBE erred by 5%. RPBE has no dispersion term, so can put a state that dispersion binds, as it does a large adsorbed molecule, far too high. The methods' agreement is therefore also counted without it."], "members": [{"member": "0", "note": "Its own record lists a doubt.", "r²SCAN+rVV10": 6.71, "rev-vdW-DF2": 6.39, "RPBE": 5.49}, {"member": "1", "note": "Its own record lists a doubt.", "r²SCAN+rVV10": 6.88, "rev-vdW-DF2": 6.39, "RPBE": 5.29}, {"member": "2", "note": "Its own record lists a doubt.", "r²SCAN+rVV10": 6.63, "rev-vdW-DF2": 5.99, "RPBE": 4.79}], "agreement": {"margin": 0.03, "all methods but RPBE": {"on_each_member's_sign": {"agree": 3, "disagree": 0}, "on_each_pair's_order": {"agree": 2, "disagree": 0, "too_close_to_tell": 1}}, "all methods": {"on_each_member's_sign": {"agree": 3, "disagree": 0}, "on_each_pair's_order": {"agree": 2, "disagree": 1}}, "rev-vdW-DF2 against r²SCAN+rVV10": {"on_each_member's_sign": {"agree": 3, "disagree": 0}, "on_each_pair's_order": {"agree": 2, "disagree": 0, "too_close_to_tell": 1}, "mean_difference": -0.483, "mean_absolute_difference_as_percent_of_the_mean_size": 7.2, "mean_absolute_difference_in_changes_between_members_as_percent_of_their_mean_size": 128.0}, "RPBE against r²SCAN+rVV10": {"on_each_member's_sign": {"agree": 3, "disagree": 0}, "on_each_pair's_order": {"agree": 2, "disagree": 1}, "mean_difference": -1.55, "mean_absolute_difference_as_percent_of_the_mean_size": 23.0, "mean_absolute_difference_in_changes_between_members_as_percent_of_their_mean_size": 248.0}}}, {"quantity": "the reaction energy, to the product in the gas, in eV", "methods_and_checks": ["Plane-wave PAW DFT on slabs in the DFT code, with no zero-point terms. A learned potential proposed the structures, r²SCAN+rVV10 converged them, and any other method is a single point on those. This sort of step hasn't been checked against measurements. In a related check of 14 measured bonds of H, O, Cl and I atoms to metals, r²SCAN+rVV10 overbound by a mean 12% (28% in the four with a halogen), where RPBE erred by 5%. RPBE has no dispersion term, so can put a state that dispersion binds, as it does a large adsorbed molecule, far too high. The methods' agreement is therefore also counted without it."], "members": [{"member": "0", "note": "Its own record lists a doubt.", "r²SCAN+rVV10": 7.34, "rev-vdW-DF2": 6.89, "RPBE": 5.85}, {"member": "1", "note": "Its own record lists a doubt. It counts from a form of the surface 0.28 eV below the prepared one.", "r²SCAN+rVV10": 6.72, "rev-vdW-DF2": 6.21, "RPBE": 4.98}, {"member": "2", "note": "Its own record lists a doubt. It counts from a form of the surface 0.32 eV below the prepared one.", "r²SCAN+rVV10": 7.76, "rev-vdW-DF2": 7.05, "RPBE": 5.62}], "agreement": {"margin": 0.03, "all methods but RPBE": {"on_each_member's_sign": {"agree": 3, "disagree": 0}, "on_each_pair's_order": {"agree": 3, "disagree": 0}}, "all methods": {"on_each_member's_sign": {"agree": 3, "disagree": 0}, "on_each_pair's_order": {"agree": 2, "disagree": 1}}, "rev-vdW-DF2 against r²SCAN+rVV10": {"on_each_member's_sign": {"agree": 3, "disagree": 0}, "on_each_pair's_order": {"agree": 3, "disagree": 0}, "mean_difference": -0.557, "mean_absolute_difference_as_percent_of_the_mean_size": 7.7, "mean_absolute_difference_in_changes_between_members_as_percent_of_their_mean_size": 25.0}, "RPBE against r²SCAN+rVV10": {"on_each_member's_sign": {"agree": 3, "disagree": 0}, "on_each_pair's_order": {"agree": 2, "disagree": 1}, "mean_difference": -1.79, "mean_absolute_difference_as_percent_of_the_mean_size": 24.6, "mean_absolute_difference_in_changes_between_members_as_percent_of_their_mean_size": 62.5}}}]}